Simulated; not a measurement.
{"formula": "Pd25Ge9", "space_group": "P-3", "property": "relaxed structure and formation energy", "method": {"name": "r²SCAN", "program": "dft", "known_error": "On alloys and other crystals with few anions or none in our tests, it missed measured formation enthalpies by 0.05 eV per atom and volumes by 1.5% on average. Its competing phases and elements may have used one too. Put on one zero, their energies agreed within 0.13 meV per atom in nine of ten, but about one magnetic run in fifty ended in another state."}, "notes": ["A learned potential took the relaxation's first steps, and DFT finished it. No distortion of lower symmetry was looked for, except any that an order of spins or orbitals brings, so the crystal may be unstable against one.", "The hull is built from a list of measured and predicted phases of these elements, in the same method. Most of those were relaxed by a learned potential and then loosely by DFT, which in a few left the potential's cell as it was.", "In our tests the cohesive energies of 22 transition metals missed by 0.4 eV per atom on average, and a compound carries its elements' errors in proportion.", "The states at the Fermi level are averaged over about 0.1 eV.", "A label such as Pd1 counts that element's sites, in the structure's order.", "The formation energy is relative to fcc Pd (ferromagnetic in r²SCAN, unlike the real metal; the moments lower it by about 10 meV per atom) and diamond Ge.", "Our list of phases has no other structure of this formula, so none was compared."], "structure": {"cell": {"a": 7.418, "c": 10.612}, "sites": [["Pd", "1a", 0, 0, 0], ["Pd", "2c", 0, 0, 0.2511], ["Pd", "2d", "1/3", "2/3", 0.1061], ["Pd", "2d", "1/3", "2/3", 0.7445], ["Pd", "6g", 0.072, 0.3434, 0.5812], ["Pd", "6g", 0.0704, 0.6924, 0.9307], ["Pd", "6g", 0.0932, 0.4195, 0.3147], ["Ge", "1b", 0, 0, 0.5], ["Ge", "2d", "1/3", "2/3", 0.4812], ["Ge", "6g", 0.0081, 0.665, 0.1777]], "relaxed_in": "r²SCAN", "before_relaxation": {"source": "a calculated one from the Materials Project", "space_group": "P-3", "cell": {"a": 7.409, "c": 10.662}, "sites": [["Pd", "1a", 0, 0, 0], ["Pd", "2c", 0, 0, 0.2505], ["Pd", "2d", "1/3", "2/3", 0.1071], ["Pd", "2d", "1/3", "2/3", 0.7423], ["Pd", "6g", 0.0708, 0.3436, 0.5802], ["Pd", "6g", 0.0732, 0.6933, 0.9311], ["Pd", "6g", 0.0927, 0.4188, 0.3138], ["Ge", "1b", 0, 0, 0.5], ["Ge", "2d", "1/3", "2/3", 0.4796], ["Ge", "6g", 0.0074, 0.6641, 0.1786]]}}, "values": {"formation_energy_eV_per_atom": -0.441, "energy_above_hull_meV_per_atom": 15, "cohesive_energy_eV_per_atom": 4.48, "band_gap_eV": 0.0, "states_at_fermi_level_per_eV_per_atom": 0.38, "unenhanced_sommerfeld_coefficient_mJ_per_K2_per_mol_of_atoms": 0.9, "density_g_per_cm3": 10.88, "volume_Å3_per_atom": 14.87, "magnetic_order": "none", "dimensions_of_bonding": 3, "is_polar": false, "nearest_neighbours_Å": {"Pd–Ge": 2.45, "Pd–Pd": 2.67}, "neighbours": {"Pd1": "8 Pd (2 at 2.67 and 6 at 2.69 Å) and 6 Ge at 3.14 Å", "Pd2": "4 Ge (3 at 2.63 and 1 at 2.64 Å) and 7 Pd (1 at 2.67, 3 at 2.91 and 3 at 2.93 Å)", "Pd3": "3 Ge at 2.52 Å and 9 Pd (3 at 2.77, 3 at 2.86 and 3 at 2.87 Å) [distorted icosahedron]", "Pd4": "4 Ge (3 at 2.63 and 1 at 2.79 Å) and 9 Pd (3 at 2.80, 3 at 2.85 and 3 at 2.97 Å)", "Pd5": "4 Ge (3 at 2.45 to 2.62 and 1 at 3.04 Å) and 8 Pd at 2.80 to 2.93 Å", "Pd6": "4 Ge (3 at 2.48 to 2.67 and 1 at 3.11 Å) and 8 Pd at 2.69 to 2.97 Å", "Pd7": "3 Ge (1 at 2.53, 1 at 2.58 and 1 at 2.64 Å) and 8 Pd at 2.81 to 2.97 Å", "Ge1": "8 Pd (6 at 2.48 and 2 at 2.64 Å) [cube]", "Ge2": "10 Pd at 2.45 to 3.04 Å", "Ge3": "11 Pd (9 at 2.48 to 2.67 and 2 at 3.11 to 3.14 Å)"}, "lowest_mixture_of_other_formulas": [{"formula": "Pd21Ge8", "space_group": "I4_1/a", "share_of_atoms": 0.569, "formation_energy_eV_per_atom": -0.468, "structure_is_from": "the Materials Project"}, {"formula": "Pd3Ge", "space_group": "Pnma", "share_of_atoms": 0.431, "formation_energy_eV_per_atom": -0.439, "structure_is_by_analogy": true}], "energy_above_that_mixture_meV_per_atom": 15}, "notes_on_the_results": {"notes": ["The relaxed crystal is itself among the listed phases, one from the Materials Project, and the Materials Project or the COD lists a sample in its space group.", "No lower state came from starting with parallel spins."]}, "run_times": {"relaxation_and_ground_state": ["The learned potential PET-MAD, first guess at the structure, which DFT may not use (34 atoms): 13 s on 4 vCPUs (AMD EPYC).", "r²SCAN single point, 2 runs (34 atoms): 30 s (81 k-points, light settings) and 41 s (18 k-points, spin-polarised) on 4 vCPUs.", "r²SCAN single point, 3 runs (34 atoms): from 20 s (81 k-points, spin-polarised, light settings) to 40 s (192 k-points) on 16 vCPUs, summing to 90 s.", "r²SCAN relaxation (34 atoms, 81 k-points, 5 steps): 4 s on one H100 GPU.", "r²SCAN single point with band energies (34 atoms, 81 k-points, bands at 88 k-points): 4 s on one H100 GPU.", "Together these used 30 vCPU-minutes and 8 s of an H100."]}}